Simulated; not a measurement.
{"formula": "LiNbO3", "space_group": "R3c", "property": "relaxed structure and ground state", "method": {"name": "rVV10", "program": "VASP 6.6.1", "in_general": "The crystal is relaxed with density functional theory in VASP, a plane-wave PAW code, using rVV10, a nonlocal van der Waals functional, with spin. DFT starts from a learned potential's guess (PET-MAD or PET-OMat) where that lies near the starting structure, and from the starting structure too where the guess goes far. A few collinear magnetic orders are tried wherever a moment survives, and the relaxation keeps the starting symmetry unless such an order lowers it. All this is at 0 K, for perfectly ordered crystals, without zero-point energy, spin–orbit coupling or a Hubbard U. VASP gives the energies, forces and stresses, and our own optimiser moves the atoms and the cell, with the stress corrected for the finite cutoff."}, "values": {"volume_Å3_per_atom": 10.87, "density_g_per_cm3": 4.52, "formation_energy_eV_per_atom": -2.778, "band_gap_eV": 3.41, "least_direct_gap_eV": 3.46, "magnetic_order": "none"}, "structure": {"cell": {"a": 5.184, "c": 14.017}, "sites": [["Li", "6a", 0, 0, 0], ["Nb", "6a", 0, 0, 0.2208], ["O", "18b", 0.0419, 0.3428, 0.2848]], "relaxed_in": "rVV10", "starting_structure": "a measured one from the Crystallography Open Database", "before_relaxation": {"space_group": "R3c", "cell": {"a": 5.151, "c": 13.865}, "sites": [["Li", "6a", 0, 0, 0], ["Nb", "6a", 0, 0, 0.2171], ["O", "18b", 0.0478, 0.3428, 0.2812]]}}, "measured": ["Measured at 300 K: a = 5.151 Å and c = 13.865 Å (Boysen and Altorfer, Acta Crystallographica B, 1994; COD 2101175). The relaxed volume is 2.4% larger. In the measured cell, the relaxed fractional coordinates put every atom within 0.04 Å of its measured place."], "notes_on_the_results": {"notes": ["Relaxed LiNbO₃: space group R3c, 10 atoms in the primitive cell, 10.87 Å³ per atom, 4.52 g/cm³", "Neighbours: Li has 6 O (3 at 2.04 and 3 at 2.30 Å) [LiO₆ octahedron, uneven bonds, angles 74 to 109°]. Nb has 6 O (3 at 1.90 and 3 at 2.15 Å) [NbO₆ octahedron, uneven bonds, angles 80 to 100°]. O has 2 Nb at 1.90 and 2.15 Å and 2 Li at 2.04 and 2.30 Å. The shortest Li–Nb distance is 3.09 Å, Li–Li 3.80 Å and Nb–Nb 3.80 Å.", "Formation energy: −2.778 eV per atom, from bcc Li (space group Im-3m), bcc Nb (space group Im-3m) and O₂ molecules.", "Magnetism: no moments survive from a start with parallel spins.", "Band gap (rVV10): 3.41 eV, indirect, from a point near k = (0, 0, 0.44) to a point near k = (0.22, 0.39, 1). The least direct gap is 3.46 eV, at Γ. Here k is in the reciprocal axes of the conventional cell."]}, "run_times": {"this_calculation": ["VASP, rVV10 single point, 2 runs (10 atoms): 35 s (50 k-points, spin-polarised, light settings) and 64 s (6×6×6 k-mesh) on 16 vCPUs.", "The learned potential PET-OMat, finite-difference Hessian to precondition DFT's relaxation (10 atoms): 11 s on 4 vCPUs (Intel Xeon).", "VASP, rVV10 relaxation (10 atoms, 50 k-points, 3 steps): 79 s on 16 vCPUs (Intel Xeon).", "VASP, rVV10 single point with band energies (10 atoms, 108 k-points, bands at 96 k-points): 2.7 min on 16 vCPUs (AMD EPYC).", "Together these used 91 vCPU-minutes."]}}